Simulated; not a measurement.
{"material": "amorphous SiO₂/largely crystalline HfO₂ with an oxide layer of 50% Gd and 50% Zr", "family": "dipole layers between amorphous silica and largely crystalline hafnia", "design": {"dopant": "Gd", "codopant": "Zr", "share": 50}, "added_cations_1e14_per_cm2": {"Gd": 3.63, "Zr": 3.63}, "method": "Learned potentials made this structure. NEP89 quenched the two films, and PET-MAD relaxed them, and then, with every mass set to 25 u, melted the middle of the stack at 5000 K, held it at 3200 K for 4.5 ps, cooled it to 1400 K in 9 ps and then to 100 K, and relaxed it. r²SCAN in VASP at 420 eV (PAW, Γ point, dipole correction) then relaxed it for up to 12 steps, towards 0.12 eV/Å. Atoms tagged 0 stayed where the potentials put them, and those tagged 2 moved as one body. A threshold shift is the vacuum step of a blank, which is the same stack with a layer of HfO₂, less this stack's. The learned potential is poor for open 4f shells, so it melted Y in place of Gd, and only the DFT relaxation tells the two apart. There Gd is trivalent, with its 4f electrons held in the core, so their levels are left out of the gap. Our DFT code has no PAW file of Eu, Gd or Yb with 4f in the core, so VASP calculated these cells. The undoped ones are our DFT code's.", "check_against_measurements": "This method missed its check: for six elements, differences between mean shifts were 0.32 V off, where 0.25 was allowed and predicting no change gives 0.44. That supports a large change's direction, and not its size. The other quantities are unchecked. Measured with Gd alone, in other stacks: about −0.35 V from a cap of unknown dose, though +0.11 V without the gate's silicon overlayer (Caraveo-Frescas et al., Applied Physics Letters, 2012). No measured shift was compared for Zr.", "limits": "There is no silicon channel, gate metal or fixed charge, and the layer was put at the interface by hand. The potentials have no explicit long-range electrostatics. PET-MAD's energies favour large dipoles more than r²SCAN's do, so it probably exaggerates differences between layers. The slab's free faces can set its gap. The melt's height is fixed by an assumed volume for each oxide, which the added thickness mostly repeats.", "note": "This is one small glass. Its step scatters from glass to glass by 0.6 to 1.2 V, depending on the layer, so only the mean of many is a prediction. A state's shares are of its weight inside VASP's PAW spheres, and another division would give other shares.", "zero_of_the_shifts": "The blank only adds HfO₂ to HfO₂, which should shift nothing, yet its vacuum step lies 0.26 ± 0.05 V from that of the stack with no layer, for an unknown cause. So the zero of these shifts is unsure by about that much, and those from the blank were mostly more negative than the measured ones. This layer's mean shift is negative from the blank and positive from the stack with no layer, so the calculation doesn't show which way it moves a threshold.", "threshold_shift_of_all_cells_V": {"mean": -0.202, "standard_error": 0.063, "cells": 128, "mean_from_the_stack_with_no_layer": 0.063}, "r2SCAN": {"vacuum_step_hafnia_less_silica_eV": -0.491, "slab_gap_eV": 4.089, "highest_filled_state_shares": {"O": 0.95, "Si": 0.0, "Hf": 0.05, "Gd": 0.0, "Zr": 0.0}, "lowest_empty_state_shares": {"O": 0.16, "Si": 0.01, "Hf": 0.28, "Gd": 0.16, "Zr": 0.38}, "threshold_shift_V": -1.432, "largest_force_left_eV_per_angstrom": 0.1, "dopants": {"Gd": {"effective_coordination_number": 5.63, "oxygen_bond_angstrom": 2.318, "share_of_its_oxygens_on_Si": 0.58, "share_of_its_oxygens_on_Hf": 0.58}, "Zr": {"effective_coordination_number": 5.27, "oxygen_bond_angstrom": 2.09, "share_of_its_oxygens_on_Si": 0.42, "share_of_its_oxygens_on_Hf": 0.58}}, "Si_O_Si_bridges": 40, "oxygens_on_one_Si": 16, "O_O_bonds": 0}, "structure_from_the_learned_potentials": {"cell_angstrom": [10.5, 10.5, 29.0], "elements": "O O O O O Si O Si O O O O Si O Si O Si O Si O O O O Si O Si Si Si O Si O O O Si O Si Si O Si Si O O Si O O Si O Si O O O O O O O Si Si O O O O Si O O O O O O Si O O Si O O O O Hf O Hf Hf Hf Hf O O O O O O O Hf O O O O O O Hf O Hf Hf O O O O O O Hf O O O O Hf O Hf O O O Hf O Hf O O O O Hf O O O O O Hf Hf Hf O O Hf Hf O O Hf O Hf Hf Hf O O Gd O Gd O O Gd Zr O O Gd O O O O Zr Zr O O Zr O", "tags": "1110100010101001100111111110100100011111110100100011001110100000010000101121112222212122212111212212111121221121212122222211221222121111121121121111111111111111111111", "positions_angstrom": [[4.848, 1.376, 10.352], [2.374, 7.776, 9.798], [3.844, 4.016, 12.241], [7.817, 4.798, 7.889], [6.588, 7.763, 11.758], [1.522, 1.25, 6.138], [5.402, 3.393, 7.632], [4.64, 0.647, 6.269], [5.827, 9.943, 12.443], [2.52, 8.545, 5.318], [4.077, 4.585, 9.736], [1.077, 5.396, 6.619], [4.591, 0.208, 9.323], [9.558, 6.74, 7.85], [8.636, 4.002, 6.733], [9.464, 1.063, 9.365], [2.612, 7.959, 11.369], [3.071, 0.876, 6.024], [10.462, 2.067, 8.492], [3.364, 9.353, 11.738], [1.206, 7.975, 12.222], [7.822, 6.79, 9.823], [7.88, 9.916, 10.736], [1.726, 4.543, 15.377], [8.395, 1.749, 11.768], [4.227, 10.076, 12.939], [6.448, 9.255, 11.063], [1.106, 8.886, 6.036], [6.413, 5.04, 11.093], [4.436, 5.568, 5.637], [0.708, 10.421, 5.575], [10.328, 10.322, 11.639], [4.964, 9.688, 5.636], [10.241, 6.297, 6.431], [1.336, 2.779, 5.533], [7.921, 1.969, 13.344], [3.252, 5.053, 11.164], [0.881, 0.166, 17.971], [0.318, 4.219, 10.564], [0.054, 9.119, 12.744], [3.439, 6.6, 11.79], [9.664, 5.017, 9.768], [2.011, 4.146, 6.165], [10.282, 3.955, 12.052], [1.316, 8.785, 7.662], [4.153, 4.334, 8.117], [0.67, 2.908, 9.689], [5.995, 3.208, 6.108], [0.04, 7.7, 5.653], [4.352, 5.691, 7.258], [9.053, 5.338, 15.722], [9.173, 8.439, 13.093], [7.597, 3.036, 6.002], [9.241, 5.176, 5.763], [3.047, 10.212, 9.185], [9.065, 0.53, 10.861], [7.291, 6.324, 11.302], [9.753, 3.099, 7.474], [6.4, 2.591, 13.283], [5.626, 4.54, 5.243], [3.855, 8.33, 7.557], [4.02, 8.399, 5.927], [4.667, 7.1, 5.191], [5.421, 1.825, 5.504], [1.115, 1.322, 7.683], [5.478, 9.384, 9.801], [2.792, 3.655, 7.518], [5.012, 0.698, 7.854], [2.661, 8.774, 8.579], [3.067, 4.83, 5.123], [1.705, 5.049, 10.727], [8.626, 5.834, 8.819], [4.031, 7.873, 16.48], [2.36, 0.233, 15.881], [2.241, 2.035, 23.876], [4.08, 5.688, 18.119], [4.234, 9.935, 16.084], [5.686, 0.586, 20.165], [7.491, 8.432, 23.449], [2.24, 5.846, 22.354], [0.491, 8.434, 23.451], [0.491, 3.182, 23.451], [7.491, 6.959, 22.061], [0.522, 6.002, 18.16], [0.49, 9.684, 21.866], [8.953, 9.067, 16.033], [0.492, 1.711, 22.061], [5.742, 7.287, 23.875], [0.491, 4.434, 21.868], [8.483, 7.109, 16.917], [9.239, 9.726, 23.822], [4.187, 0.014, 18.033], [2.275, 5.287, 20.062], [1.227, 8.098, 16.481], [9.24, 2.035, 23.875], [9.143, 0.364, 20.215], [3.992, 8.432, 23.452], [7.49, 1.71, 22.061], [7.42, 9.489, 19.697], [5.74, 5.846, 22.353], [5.722, 8.5, 19.676], [0.878, 2.704, 19.124], [5.716, 5.666, 20.284], [8.395, 8.117, 18.604], [2.24, 7.286, 23.877], [3.938, 9.002, 14.147], [5.74, 0.597, 22.35], [9.241, 7.285, 23.876], [6.171, 3.342, 19.324], [2.681, 8.181, 19.241], [3.989, 4.432, 21.87], [2.293, 6.862, 17.893], [7.49, 9.683, 21.865], [4.016, 9.505, 19.791], [3.989, 9.682, 21.868], [8.025, 0.553, 14.1], [2.238, 9.727, 23.825], [2.24, 0.597, 22.352], [0.491, 6.96, 22.062], [9.241, 0.598, 22.35], [5.74, 2.036, 23.876], [5.74, 4.478, 23.827], [4.641, 1.734, 16.264], [0.971, 5.391, 14.18], [7.49, 3.182, 23.451], [3.991, 1.71, 22.062], [9.012, 3.903, 18.447], [3.99, 6.959, 22.065], [7.488, 4.433, 21.868], [2.238, 4.477, 23.828], [7.442, 4.877, 19.584], [9.241, 5.846, 22.352], [0.452, 9.961, 16.131], [7.145, 0.182, 18.088], [8.793, 3.103, 14.176], [4.152, 4.454, 19.716], [5.339, 6.17, 16.575], [9.24, 4.476, 23.824], [2.38, 0.417, 20.296], [7.861, 0.455, 16.237], [5.741, 9.728, 23.824], [0.528, 0.836, 19.737], [0.334, 4.631, 19.575], [3.991, 3.182, 23.452], [8.302, 6.018, 12.543], [7.023, 5.844, 17.785], [2.222, 7.56, 14.631], [4.059, 1.065, 13.481], [7.298, 8.752, 14.021], [9.748, 1.277, 16.25], [0.823, 9.488, 14.13], [2.303, 2.019, 17.206], [9.109, 3.38, 16.538], [2.726, 3.317, 15.009], [3.782, 2.772, 18.654], [5.568, 3.124, 11.263], [9.208, 5.621, 20.289], [2.593, 5.775, 15.985], [0.749, 3.693, 16.379], [5.239, 4.628, 15.384], [5.623, 1.678, 18.361], [4.639, 2.832, 14.608], [7.311, 2.37, 16.669], [6.894, 7.286, 15.68], [9.523, 4.926, 13.602], [6.162, 10.005, 15.538]]}, "structure_after_r2SCAN": {"cell_angstrom": [10.5, 10.5, 29.0], "elements": "O O O O O Si O Si O O O O Si O Si O Si O Si O O O O Si O Si Si Si O Si O O O Si O Si Si O Si Si O O Si O O Si O Si O O O O O O O Si Si O O O O Si O O O O O O Si O O Si O O O O Hf O Hf Hf Hf Hf O O O O O O O Hf O O O O O O Hf O Hf Hf O O O O O O Hf O O O O Hf O Hf O O O Hf O Hf O O O O Hf O O O O O Hf Hf Hf O O Hf Hf O O Hf O Hf Hf Hf O O Gd O Gd O O Gd Zr O O Gd O O O O Zr Zr O O Zr O", "tags": "1110100010101001100111111110100100011111110100100011001110100000010000101121112222212122212111212212111121221121212122222211221222121111121121121111111111111111111111", "positions_angstrom": [[4.805, 1.351, 10.353], [2.42, 7.729, 9.763], [3.9, 3.968, 12.233], [7.817, 4.798, 7.889], [6.533, 7.746, 11.699], [1.522, 1.25, 6.138], [5.402, 3.393, 7.632], [4.64, 0.647, 6.269], [5.822, 9.943, 12.374], [2.52, 8.545, 5.318], [4.039, 4.571, 9.722], [1.077, 5.396, 6.619], [4.564, 0.202, 9.311], [9.558, 6.74, 7.85], [8.636, 4.002, 6.733], [9.454, 1.051, 9.338], [2.626, 7.907, 11.34], [3.071, 0.876, 6.024], [10.462, 2.067, 8.492], [3.366, 9.312, 11.685], [1.205, 7.93, 12.148], [7.852, 6.801, 9.828], [7.866, 9.878, 10.664], [1.685, 4.445, 15.318], [8.366, 1.694, 11.731], [4.225, 10.048, 12.88], [6.428, 9.241, 11.005], [1.106, 8.886, 6.036], [6.352, 5.056, 10.954], [4.436, 5.568, 5.637], [0.708, 10.421, 5.575], [10.305, 10.267, 11.602], [4.964, 9.688, 5.636], [10.241, 6.297, 6.431], [1.336, 2.779, 5.533], [7.935, 1.882, 13.329], [3.265, 4.999, 11.173], [0.865, 0.036, 17.897], [0.301, 4.198, 10.576], [0.049, 9.045, 12.686], [3.441, 6.552, 11.792], [9.68, 5.015, 9.747], [2.011, 4.146, 6.165], [10.198, 3.921, 12.028], [1.316, 8.785, 7.662], [4.153, 4.334, 8.117], [0.665, 2.895, 9.692], [5.995, 3.208, 6.108], [0.04, 7.7, 5.653], [4.352, 5.691, 7.258], [9.026, 5.235, 15.683], [9.187, 8.31, 13.004], [7.597, 3.036, 6.002], [9.241, 5.176, 5.763], [3.017, 10.22, 9.169], [9.053, 0.484, 10.823], [7.244, 6.308, 11.27], [9.753, 3.099, 7.474], [6.422, 2.522, 13.292], [5.626, 4.54, 5.243], [3.855, 8.33, 7.557], [4.02, 8.399, 5.927], [4.667, 7.1, 5.191], [5.421, 1.825, 5.504], [1.115, 1.322, 7.683], [5.452, 9.369, 9.747], [2.792, 3.655, 7.518], [5.012, 0.698, 7.854], [2.661, 8.774, 8.579], [3.067, 4.83, 5.123], [1.701, 4.987, 10.793], [8.626, 5.834, 8.819], [4.031, 7.771, 16.367], [2.358, 0.068, 15.808], [2.207, 1.92, 23.762], [4.072, 5.602, 18.044], [4.24, 9.838, 16.021], [5.648, 0.482, 20.082], [7.457, 8.317, 23.335], [2.205, 5.731, 22.24], [0.456, 8.318, 23.338], [0.457, 3.067, 23.337], [7.457, 6.844, 21.947], [0.442, 5.896, 18.079], [0.456, 9.569, 21.753], [8.949, 8.953, 15.986], [0.457, 1.596, 21.947], [5.708, 7.172, 23.761], [0.457, 4.319, 21.755], [8.48, 6.998, 16.891], [9.204, 9.611, 23.708], [4.162, -0.078, 17.95], [2.237, 5.188, 19.907], [1.211, 7.98, 16.437], [9.206, 1.92, 23.761], [9.107, 0.25, 20.122], [3.957, 8.317, 23.338], [7.456, 1.595, 21.947], [7.375, 9.389, 19.616], [5.706, 5.731, 22.239], [5.679, 8.416, 19.558], [0.81, 2.571, 19.054], [5.69, 5.554, 20.187], [8.374, 8.028, 18.549], [2.206, 7.171, 23.763], [3.982, 8.95, 14.072], [5.706, 0.482, 22.237], [9.206, 7.17, 23.763], [6.135, 3.243, 19.236], [2.658, 8.081, 19.139], [3.954, 4.317, 21.756], [2.246, 6.712, 17.862], [7.456, 9.568, 21.751], [3.977, 9.408, 19.692], [3.954, 9.567, 21.754], [8.051, 0.454, 14.053], [2.204, 9.612, 23.711], [2.206, 0.482, 22.238], [0.457, 6.845, 21.948], [9.206, 0.482, 22.236], [5.706, 1.921, 23.762], [5.706, 4.363, 23.713], [4.62, 1.632, 16.186], [0.936, 5.315, 14.129], [7.456, 3.067, 23.338], [3.957, 1.595, 21.948], [8.97, 3.767, 18.39], [3.956, 6.844, 21.951], [7.454, 4.318, 21.754], [2.203, 4.362, 23.714], [7.411, 4.751, 19.521], [9.207, 5.731, 22.238], [0.448, 9.825, 16.08], [7.116, 0.074, 18.016], [8.817, 3.014, 14.147], [4.137, 4.356, 19.62], [5.348, 6.1, 16.537], [9.206, 4.36, 23.711], [2.352, 0.315, 20.196], [7.86, 0.323, 16.192], [5.707, 9.613, 23.71], [0.492, 0.696, 19.655], [0.282, 4.508, 19.486], [3.956, 3.066, 23.339], [8.164, 5.951, 12.564], [7.02, 5.751, 17.738], [2.254, 7.459, 14.586], [4.037, 1.037, 13.405], [7.278, 8.627, 13.958], [9.739, 1.155, 16.2], [0.797, 9.413, 14.078], [2.263, 1.895, 17.14], [9.09, 3.24, 16.481], [2.706, 3.243, 14.935], [3.762, 2.691, 18.564], [5.652, 3.066, 11.256], [9.176, 5.505, 20.192], [2.534, 5.666, 15.969], [0.713, 3.585, 16.311], [5.224, 4.573, 15.339], [5.594, 1.576, 18.278], [4.628, 2.772, 14.564], [7.293, 2.237, 16.582], [6.9, 7.193, 15.653], [9.464, 4.886, 13.602], [6.165, 9.919, 15.48]]}, "run_times": ["melt and quench of 2 cells with the learned potential PET-MAD, 64 runs (166 atoms): 2,068 to 4,930 s each on 4 vCPUs (AMD EPYC, Intel Xeon).", "r²SCAN relaxation in VASP, 128 runs (166 atoms): 1,004 to 11,550 s each on 16 vCPUs (AMD EPYC, Intel Xeon).", "HSE06 single point in VASP, 4 runs (166 atoms): 1,607 to 2,056 s each on 16 vCPUs (AMD EPYC, Intel Xeon)."]}